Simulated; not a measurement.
{"formula": "InTaO4", "space_group": "P2/c", "property": "the elastic constants, and the bulk, shear and Young's moduli", "method": {"name": "small strains, starting from the crystal as relaxed in r²SCAN+D3", "program": "our DFT code", "run_in": "r²SCAN+D3", "as_run": ["Our DFT code strained the relaxed crystal, in r²SCAN+D3."], "in_general": "The cell is strained slightly along each independent direction, its atoms are relaxed, and the elastic constants are read from the stresses, in the ground state's own method and magnetic order. The moduli are Hill's means for a dense polycrystal at 0 K. They say how a perfect crystal gives at first, and nothing of when it yields or breaks. Our DFT code, VASP or ABINIT gives the forces and stresses, and our own scripts fit the constants to them. Outside our DFT code they also relax the atoms, and they correct VASP's stress for its cutoff."}, "notes": ["Our DFT code strained the relaxed crystal, in r²SCAN+D3."], "values": {"bulk_modulus_in_GPa": 192, "shear_modulus_in_GPa": 77, "Young's_modulus_in_GPa": 204}, "structure": {"cell": {"a": 4.833, "b": 5.782, "c": 5.156, "beta": 91.3}, "sites": [["In", "2e", 0, 0.1777, 0.25], ["Ta", "2f", 0.5, 0.6738, 0.25], ["O", "4g", 0.2406, 0.1192, 0.5989], ["O", "4g", 0.2849, 0.3975, 0.063]], "relaxed_in": "r²SCAN+D3", "starting_structure": "a measured one from the Crystallography Open Database"}, "notes_on_the_results": {"notes": ["Elastic constants in GPa (atoms relaxed under strains of about 1%, x along a and y in the plane of a and b): C₁₁ = 277, C₁₂ = 161, C₁₃ = 159, C₂₂ = 267, C₂₃ = 118, C₃₃ = 316, C₄₄ = 79.6, C₅₅ = 98.7, C₆₆ = 78.0, C₁₅ = 3.1, C₂₅ = −8.8, C₃₅ = 20.6, C₄₆ = −11.5.", "A polycrystal, by Hill's mean: bulk modulus 192 GPa, shear modulus 76.9 GPa, Young's modulus 204 GPa, Poisson's ratio 0.32."]}, "run_times": {"this_calculation": ["Our DFT code, r²SCAN+D3 relaxation in a fixed cell for the elastic constants, 9 runs (12 atoms, 150 k-points): from 8 s (2 steps) to 67 s (7 steps) on 16 vCPUs, summing to 4.7 min."]}}